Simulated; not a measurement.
{"formula": "Ba2AgNi3F12", "space_group": "C2/m", "property": "Bader charges", "method": {"name": "r²SCAN+U (U = 2.4 eV on Ni), with Bader's analysis of the density", "program": "our DFT code", "known_error": "In our tests on over 100 crystals, our DFT code's and VASP's mean charges of an element differed by 0.01 e in the median, and by about 0.3 e at most, in perchlorates, where our DFT code's match a calculation with all the electrons."}, "notes": ["Sites are numbered by element in the order of the structure's list, and are given only where an element's atoms differ by 0.05 e or more.", "A Bader charge is not an oxidation state: in a salt it's usually smaller, and in an alloy it also counts how the atoms share the space.", "Our own script averages the atoms' charges, and gives any maximum of the density on a bond between two like atoms of a non-metal or metalloid to those atoms.", "The remaining notes are on the crystal's structure and ground state.", "r²SCAN+U can choose the wrong magnetic order, or give one to a crystal that really has none."], "caution": "The crystal's structure or ground state is in some doubt; see the notes after the results.", "structure": {"cell": {"a": 11.837, "b": 7.143, "c": 7.249, "beta": 123.72}, "sites": [["Ag", "2a", 0, 0, 0], ["Ba", "4i", 0.3947, 0, 0.6452], ["Ni", "2c", 0, 0, 0.5], ["Ni", "4e", 0.25, 0.25, 0], ["F", "4i", 0.1577, 0, 0.4895], ["F", "4i", 0.325, 0, 0.0119], ["F", "8j", 0.0694, 0.2172, 0.7187], ["F", "8j", 0.16, 0.1962, 0.1663]], "relaxed_in": "r²SCAN+U (U = 2.4 eV on Ni)", "starting_structure": "a calculated one from the Alexandria database"}, "values": {"mean_charges_e": {"Ag": 1.23, "Ba": 1.75, "Ni": 1.49, "F": -0.77}, "charges_of_unlike_sites_e": {"F1": -0.79, "F2": -0.78, "F3": -0.79, "F4": -0.72}, "mean_basin_volumes_Å3": {"Ag": 15.6, "Ba": 26.2, "Ni": 8.7, "F": 13.4}}, "ground_state": {"method": "r²SCAN+U", "program": "our DFT code", "energy_above_hull_meV_per_atom": 79, "magnetic_order": "ferrimagnetic"}, "notes_on_the_results": {"notes": ["The remaining notes are on the crystal's structure and ground state.", "The crystal's relaxation moved far from the starting structure.", "The crystal's relaxation began in space group R-3m with 18 atoms in the primitive cell, and didn't keep that symmetry.", "The crystal has moments on Ag, which has no U, and in our tests on such compounds the gap in r²SCAN+U was typically a third of HSE06's."]}, "run_times": {"this_property": ["Our DFT code, r²SCAN+U single point with Bader charges (18 atoms, 144 k-points, spin-polarised): 46 s on 16 vCPUs (AMD EPYC)."]}}